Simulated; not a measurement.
{"formula": "Ga3AlAs4", "space_group": "P-43m", "property": "a dopant's or impurity's charge states, levels and formation energy", "of": {"defect": "Pb on Al's site"}, "series": ["Guests on Al's site in Ga3AlAs4 (P-43m)", "Pb on Al's site in different crystals"], "results": {"r²SCAN": {"method": {"name": "r²SCAN supercell at one k-point, searched from several starting structures in PBEsol, corrected for its size, and set against HSE06's band edges, with the energies of the states that are stable or nearly so from a larger supercell of 96 atoms at four k-points", "program": "VASP 6.6.1 for the supercells and the alignment of the band edges, and our DFT code for the host's permittivities, gap in HSE06 and competing phases, with our own scripts for the search, the relaxations and the size correction", "known_error": "As it's run here, 16 levels of single donors were 0.12 eV from measured ones on average, or 39% of their mean depth. It gave no value for 4 more, which may be the harder ones. The tests of the method as it's run here weren't blind: the calculation, and our rules for which values count, were refined after results on those cases had been seen, though nothing was fitted to them. With earlier builds and no larger supercell, a blind test missed our pass mark on 20 donors, whose depths were 0.15 eV from measured ones on average (75% of the mean depth). Formation energies were checked only for 8 interstitial 3d metals in Si, and were 0.43 eV (16%) from measured ones on average, and mostly too low.", "formation_energies": "They are VASP's, all raised by 0.02 eV, which is our DFT code's difference from it on single points at a charge of +1, each with its own elements. That is because VASP's PAW files here are lighter."}, "values": {"host_band_gap_in_HSE06_eV": 1.67, "stable_charges": [1, 0], "transition_levels": [{"charges": "+1/0", "above_valence_band_eV": 1.35, "below_conduction_band_eV": 0.32}], "formation_energy_with_fermi_level_at_valence_band_top_eV": {"+1": 0.14, "0": 1.49, "-1": 3.21}, "formation_energy_with_fermi_level_in_mid_gap_eV": 0.97, "growth_for_these_energies": {"favours_the_defect": "most", "chemical_potentials_from_elements_at_0_K_eV": {"Pb": -0.18, "Al": -1.24}, "in_equilibrium_with": ["solid PbAs₇ (structure by analogy)", "solid Pb₃As₂ from Alexandria", "solid AlAs from the Materials Project"]}, "unpaired_electrons": {"+1": 0, "0": 1}}, "bader_charges": {"method": "Bader's partition of r²SCAN's density in our DFT code, on VASP's structures and spins, in units of e. They are usually much smaller than formal charges.", "by_the_cell's_charge": {"+1": {"guest": 0.6, "atom_that_it_replaces": 2.1, "nearest_neighbours": [{"element": "As", "count": 4, "mean_charge": -0.66, "in_the_perfect_crystal": -1.1}]}, "0": {"guest": 0.58, "atom_that_it_replaces": 2.1, "nearest_neighbours": [{"element": "As", "count": 4, "mean_charge": -0.74, "in_the_perfect_crystal": -1.1}]}}}, "second_code": {"method": "Our DFT code repeated the stable states in r²SCAN as single points on VASP's structures and spins, with its own PAW files and its own energies of the elements. It then searched each for a lower electronic state, with the spin free and the atoms held. The structures, the band edges, any change in a larger supercell and any hydrogen-like estimate are taken from the first calculation, so those aren't checked.", "levels_above_valence_band": {"(+1/0)": {"VASP_eV": 1.35, "dft_eV": 1.36, "difference_as_percent_of_the_gap": 0.4}}, "formation_energy_from_the_elements_in_mid_gap": {"VASP_eV": 2.01, "dft_eV": 2.03, "difference_as_percent": 1.0}, "search_by_charge": {"+1": "It found no state more than 0.05 eV lower.", "0": "It found no state more than 0.05 eV lower."}}, "g0w0": {"method": "Our DFT code ran G₀W₀ from r²SCAN, without spin–orbit coupling, on the host's own cell, with a k-mesh of 3×3×3, and on the defect's closed shells, with the supercell's 48 sites and one k-point. A closed shell's quasiparticle gives the level with the atoms held, and our own code corrects that for the cell's size, taking its charge as a point. VASP's energy of the relaxation that follows is added where an electron leaves, and subtracted where one arrives. A level that takes several electrons at once is the mean of its steps. These levels weren't converged in the cell's size or checked against measurements, and a d or f level can depend strongly on the functional from which G₀W₀ starts.", "host's_gap_eV": 1.77, "levels": {"(+1/0)": {"r²SCAN's_level_as_percent_of_HSE06's_gap": 81, "G₀W₀'s_level_above_its_valence_band_eV": 1.51, "as_percent_of_its_gap": 85, "steps": [{"from_charge": 1, "to_charge": 0, "G₀W₀'s_level_with_the_atoms_held_eV": 1.68, "r²SCAN's_relaxation_energy_eV": 0.16}]}}}}, "HSE06": {"method": {"name": "HSE06 supercell at one k-point, with the atoms relaxed from where r²SCAN left them after a search in PBEsol, and corrected for its size, with r²SCAN's changes of energy in a larger supercell of 96 atoms at four k-points", "program": "Our DFT code, after the semilocal runs in VASP 6.6.1, with our own scripts for the search, the relaxations and the size correction", "known_error": "As it's run here, 19 levels of single donors were 0.10 eV from measured ones on average, or 32% of their mean depth. It gave no value for 1 more, which may be the harder ones. The tests of the method as it's run here weren't blind: the calculation, and our rules for which values count, were refined after results on those cases had been seen, though nothing was fitted to them. With an earlier build of VASP, no larger supercell and the atoms held, a blind test missed our pass mark on 20 donors, whose depths were 0.13 eV from measured ones on average (59% of the mean depth)."}, "values": {"host_band_gap_eV": 1.67, "stable_charges": [1, 0], "transition_levels": [{"charges": "+1/0", "above_valence_band_eV": 1.46, "below_conduction_band_eV": 0.21}], "capture_of_a_carrier": {"check_of_the_relaxation_energy": {"method": "r²SCAN in VASP, on its own structures, corrected for each cell's size", "in_the_first_supercell_at_one_k_point_eV": 0.15, "in_96_atoms_with_four_k_points_eV": 0.16}, "charge_before": 0, "captures": "hole", "zero_phonon_line_eV": 1.46, "relaxation_energy_eV": 0.18, "mean_phonon_energy_meV": 24, "huang_rhys_factor": 7.8, "classical_barrier_to_nonradiative_capture_eV": 2.23, "emission_peak_if_radiative_eV": 1.28, "emission_width_at_300_K_eV": 0.24}}}, "DD-RSH-CAM": {"method": {"name": "DD-RSH-CAM supercell at one k-point, with the atoms relaxed from where r²SCAN left them after a search in PBEsol, and corrected for its size, with r²SCAN's changes of energy in a larger supercell of 96 atoms at four k-points", "program": "Our DFT code, after the semilocal runs in VASP 6.6.1, with our own scripts for the search, the relaxations and the size correction", "known_error": "As it's run here, 20 levels of single donors were 0.15 eV from measured ones on average, or 50% of their mean depth, and mostly too deep. The tests of the method as it's run here weren't blind: the calculation, and our rules for which values count, were refined after results on those cases had been seen, though nothing was fitted to them. With an earlier build of VASP, no larger supercell and the atoms held, a blind test missed our pass mark on 17 donors, whose depths were 0.19 eV from measured ones on average (79% of the mean depth)."}, "values": {"host_band_gap_eV": 1.89, "stable_charges": [1, 0, -1], "transition_levels": [{"charges": "+1/0", "above_valence_band_eV": 1.52, "below_conduction_band_eV": 0.37}, {"charges": "0/-1", "above_valence_band_eV": 1.75, "below_conduction_band_eV": 0.14}], "capture_of_a_carrier": {"check_of_the_relaxation_energy": {"method": "r²SCAN in VASP, on its own structures, corrected for each cell's size", "in_the_first_supercell_at_one_k_point_eV": 0.15, "in_96_atoms_with_four_k_points_eV": 0.16}, "charge_before": 0, "captures": "hole", "zero_phonon_line_eV": 1.52, "relaxation_energy_eV": 0.17, "mean_phonon_energy_meV": 24, "huang_rhys_factor": 6.9, "classical_barrier_to_nonradiative_capture_eV": 2.74, "emission_peak_if_radiative_eV": 1.36, "emission_width_at_300_K_eV": 0.23}}}}, "formation_energy_from_the_elements_in_mid_gap": {"about": "The guest comes from its element at 0 K, and any atom that it replaces returns to its own, so no compound limits their chemical potentials. The Fermi level is in the middle of HSE06's gap, and each method has its own lowest charge there. The elements have r²SCAN's structures and magnetic orders in each method, but for weak moments and moves worth under 0.05 eV, and any change that r²SCAN found in a larger supercell is added in each. Unless it's noted otherwise, the r²SCAN and rev-vdW-DF2 values are VASP's, shifted by our DFT code's difference from it on single points in r²SCAN. The HSE06 value comes from the same code and supercells as its levels, with no dispersion forces. The rev-vdW-DF2 value comes from single points in VASP on r²SCAN's structures and spins, at each charge within 0.5 eV of the lowest in r²SCAN. HSE06's and rev-vdW-DF2's formation energies haven't been checked against measurements.", "r²SCAN": {"program": "VASP, shifted towards our DFT code", "charge": 1, "energy_eV": 2.03}, "HSE06": {"program": "our DFT code", "charge": 1, "energy_eV": 2.09, "by_charge_with_fermi_level_at_valence_band_top_eV": {"+1": 1.25, "0": 2.71}}, "rev-vdW-DF2": {"program": "VASP, shifted towards our DFT code", "charge": 1, "energy_eV": 2.14}, "agreement": {"on_the_sign": "they agree", "spread_eV": 0.11, "spread_as_percent_of_the_mean_size": 5}}, "explaining_quantities": {"about": "These are for the first supercell, and the charges that came out stable, except those whose energy is only an estimate. Each functional relaxes from the last one's structure, and stops once it's predicted to gain under 8 meV more (16 in r²SCAN, after its first step), so distances may be a few hundredths of an Å off its own minimum, or still the last one's. One k-point can split bonds that should be equal, by as much as 6% for a soft centre in a narrow gap, and so a splitting of that size doesn't show a real distortion. A guest's move off its site may be false too. Orbitals are Kohn–Sham ones at the supercell's one k-point, which misses the band edges, and count from that functional's own valence-band top with no correction for the cell's charge, so they aren't transition levels. The nearest atoms needn't all be bonded.", "host_band_edges_on_r²SCAN's_structure_with_the_mean_potentials_aligned": {"r²SCAN": {"valence_band_top_eV": 0.0, "conduction_band_bottom_eV": 1.28}, "HSE06": {"valence_band_top_eV": -0.18, "conduction_band_bottom_eV": 1.49}}, "host_static_permittivity_in_r²SCAN_principal_values": [12.6, 12.6, 12.6], "r²SCAN": {"moments_and_shares": "within VASP's atomic spheres", "nearest_atoms_of_the_replaced_atom_Å": {"As": [2.45, 2.45, 2.45, 2.45]}, "by_charge": {"+1": {"no_atom_moved_in_this_functional": true, "nearest_atoms_Å": {"As": [2.66, 2.66, 2.67, 2.67]}, "guest_off_its_site_Å": 0.01, "largest_move_of_a_host_atom_Å": 0.22, "the_cell's_moment_μB": 0, "highest_filled_orbital": {"eV": -0.7, "percent_on_the_guest": 2}, "lowest_empty_orbital": {"eV": 1.39, "percent_on_the_guest": 23}}, "0": {"no_atom_moved_in_this_functional": true, "nearest_atoms_Å": {"As": [2.73, 2.73, 2.73, 2.74]}, "guest_off_its_site_Å": 0.01, "largest_move_of_a_host_atom_Å": 0.29, "the_cell's_moment_μB": 1, "moment_on_the_guest_μB": 0.1, "highest_filled_orbital": {"eV": 1.22, "percent_on_the_guest": 23}, "lowest_empty_orbital": {"eV": 1.55, "percent_on_the_guest": 21}}}}, "HSE06": {"moments_and_shares": "Hirshfeld's and Voronoi's, in our DFT code", "nearest_atoms_of_the_replaced_atom_Å": {"As": [2.45, 2.45, 2.45, 2.45]}, "by_charge": {"+1": {"nearest_atoms_Å": {"As": [2.64, 2.64, 2.64, 2.65]}, "guest_off_its_site_Å": 0.01, "largest_move_of_a_host_atom_Å": 0.19, "the_cell's_moment_μB": 0, "highest_filled_orbital": {"eV": -0.74, "percent_on_the_guest": 2}, "lowest_empty_orbital": {"eV": 1.85, "percent_on_the_guest": 13}}, "0": {"no_atom_moved_in_this_functional": true, "nearest_atoms_Å": {"As": [2.73, 2.73, 2.73, 2.74]}, "guest_off_its_site_Å": 0.01, "largest_move_of_a_host_atom_Å": 0.29, "the_cell's_moment_μB": 1, "moment_on_the_guest_μB": 0.11, "highest_filled_orbital": {"eV": 1.32, "percent_on_the_guest": 14}, "lowest_empty_orbital": {"eV": 1.91, "percent_on_the_guest": 12}}}}, "DD-RSH-CAM": {"moments_and_shares": "Hirshfeld's and Voronoi's, in our DFT code", "nearest_atoms_of_the_replaced_atom_Å": {"As": [2.45, 2.45, 2.45, 2.45]}, "by_charge": {"+1": {"no_atom_moved_in_this_functional": true, "nearest_atoms_Å": {"As": [2.65, 2.66, 2.66, 2.66]}, "guest_off_its_site_Å": 0.01, "largest_move_of_a_host_atom_Å": 0.22, "the_cell's_moment_μB": 0, "highest_filled_orbital": {"eV": -0.72, "percent_on_the_guest": 2}, "lowest_empty_orbital": {"eV": 1.9, "percent_on_the_guest": 13}}, "0": {"no_atom_moved_in_this_functional": true, "nearest_atoms_Å": {"As": [2.72, 2.73, 2.73, 2.73]}, "guest_off_its_site_Å": 0.01, "largest_move_of_a_host_atom_Å": 0.29, "the_cell's_moment_μB": 1, "moment_on_the_guest_μB": 0.11, "highest_filled_orbital": {"eV": 1.36, "percent_on_the_guest": 14}, "lowest_empty_orbital": {"eV": 1.99, "percent_on_the_guest": 11}}, "-1": {"nearest_atoms_Å": {"As": [2.78, 2.78, 2.79, 3.03]}, "guest_off_its_site_Å": 0.54, "largest_move_of_a_host_atom_Å": 1.11, "the_cell's_moment_μB": 0, "highest_filled_orbital": {"eV": 0.91, "percent_on_the_guest": 10}, "lowest_empty_orbital": {"eV": 2.21, "percent_on_the_guest": 5}}}}}, "structure": {"host": {"relaxed_in": "r²SCAN", "relaxed_by": "our DFT code", "cell": {"a": 5.671}, "sites": [["Ga", "3c", 0, 0.5, 0.5], ["Al", "1a", 0, 0, 0], ["As", "4e", 0.2498, 0.2498, 0.2498]], "starting_structure": "an ordered model of a disordered alloy, made by putting other elements into a structure from the Materials Project or the Crystallography Open Database and relaxing it with the learned potential PET-OMat"}, "defect_in_r²SCAN": {"supercell_vectors_Å": [[-5.671, -5.671, 5.671], [-5.671, 5.671, 5.671], [-5.671, 0.0, -11.342]], "the_16_nearest_atoms_from_the_guest_by_charge_Å": {"+1": [["As", 1.53, 1.54, 1.53], ["As", 1.54, -1.53, -1.54], ["As", -1.55, -1.53, 1.54], ["As", -1.54, 1.54, -1.54], ["Ga", 2.87, 0.04, -2.87], ["Ga", 0.03, -2.87, 2.87], ["Ga", 2.88, -2.87, 0.03], ["Ga", -2.88, 0.04, 2.86], ["Ga", -0.04, -2.87, -2.88], ["Ga", -2.89, -2.87, -0.04], ["Ga", 2.88, -0.02, 2.88], ["Ga", -0.02, 2.89, 2.87], ["Ga", 2.88, 2.89, -0.02], ["Ga", -2.89, -0.02, -2.88], ["Ga", 0.01, 2.89, -2.88], ["Ga", -2.89, 2.89, 0.02]], "0": [["As", -1.57, 1.58, -1.57], ["As", 1.57, 1.59, 1.57], ["As", -1.57, -1.59, 1.57], ["As", 1.57, -1.59, -1.58], ["Ga", -2.87, 0.01, 2.85], ["Ga", 2.88, 0.01, -2.86], ["Ga", 2.88, 0.01, 2.88], ["Ga", -2.88, 0.01, -2.89], ["Ga", 0.01, -2.88, 2.89], ["Ga", -2.89, -2.88, -0.02], ["Ga", -0.01, -2.88, -2.9], ["Ga", -2.88, 2.9, 0.0], ["Ga", 2.9, -2.88, 0.0], ["Ga", 0.0, 2.89, -2.89], ["Ga", 0.0, 2.9, 2.88], ["Ga", 2.89, 2.9, 0.0]]}}}, "notes": {"on all the methods": ["Charges from +1 to −1 were calculated, in a supercell of 48 atoms whose images lie 9.8 Å apart. There, at one mean-value k-point, away from Γ, VASP relaxed 33 defect structures with PBEsol, and then, with r²SCAN, the best at each charge that the defect held. A relaxation stops, often at its first step in the second functional, once it is predicted to gain under 4 meV more in the first or 8 meV in the second (16 after its first step), and that gain is counted. One that runs out of steps may have up to 50 meV left. The size correction (after Kumagai and Oba) uses a static permittivity of 12.6. Of the structures in PBEsol, 20 began from random distortions, at charges of +1, 0 and −1. Where PBEsol left other forms near the best there, the lowest few were relaxed in r²SCAN too. Last, two in PBEsol began from the best structure of a nearby charge. That stage found no clearly lower state that is counted.", "Spin–orbit coupling is left out, and could move a level in the 6p shell of Pb by half an eV or more, though hardly one in its 6s shell.", "Only the nearest neighbours are listed, so longer bonds may be left out.", "Every value leaves out spin–orbit coupling, which in r²SCAN narrows the host's gap by 0.10 eV (8%).", "The host was relaxed with its symmetry kept. On a coarser k-mesh that both codes took, VASP's gap with the supercell's PAW files differs from our DFT code's in HSE06 by −0.017 eV (−1.0%), and in DD-RSH-CAM by −0.084 eV (−4.5%). The conduction-band bottom is set by our DFT code's gap, so depths below it from VASP's cells would change by as much against VASP's own.", "DD-RSH-CAM's share of exact exchange comes from the electronic permittivity in r²SCAN, and wasn't made self-consistent. Fitted to the screening in the random-phase approximation on r²SCAN's bands, its inverse range is 1.20 Å⁻¹.", "The search can still miss a lower structure. In 91 settled defects of a random sample, twelve further random starting structures at each charge that they held lowered the least energy at some Fermi level by over 0.1 eV in 11, in r²SCAN's first supercell. The median of those falls was 0.4 eV (17% of the gap), and the largest 1.9 eV. Counting unstable charges too, 27 of 424 states fell by over 0.1 eV. This record's values include no such further random structures.", "To scale any error here, 0.1 eV is 6% of this crystal's gap in HSE06. The tests and other runs of ours that the methods' notes cite mostly used earlier builds of the programs."], "on r²SCAN": ["Aligned by the mean electrostatic potential, HSE06's valence-band top lies 0.18 eV below r²SCAN's, and its conduction-band bottom 0.21 eV above r²SCAN's, whose gap is 1.28 eV with the supercell's settings. Unless it is said below, a deep level stays put while those edges move, so its depth changes by that edge's shift.", "With r²SCAN, VASP also relaxed the states that are stable or nearly so in a larger supercell, of 96 atoms whose images lie 13.9 Å apart, and corrected them likewise. That changed their energies by 0.00 eV at +1, −0.01 eV at 0 and +0.02 eV at −1. In that cell they and the perfect crystal were last relaxed with four k-points in place of one, which by itself changed their energies by up to 0.04 eV. The results include those changes, while the structures and the relaxation that follows a capture are the first cell's. Any other charge takes the change of the nearest one that was repeated. Counting from the valence-band top, the first cell alone gave (+1/0) at 1.36 eV.", "No negative state was found to be stable in the gap (though the crossing (0/−1) lies only 0.05 eV inside the conduction band).", "At a charge of +1, it has 4 As at 2.66 Å, where Al had 4 As at 2.45 Å. At a charge of 0, with one unpaired electron and 82% of the atoms' spin on one Pb and four As, it has 4 As at 2.73 Å, where Al had 4 As at 2.45 Å.", "At a charge of −1 it or the atoms near it can rearrange, but the best such structure that was found misses being stable by 0.05 eV where it comes nearest: it has 4 As at 2.79 to 3.07 Å, where Al had 4 As at 2.45 Å, and lies 0.5 Å off the site, and one As atom has moved 1.1 Å away from the defect's site.", "These energies put the crystal 3 meV per atom above its competing phases of other formulas, which is within the functional's error, so it is taken as level with them, which narrows the chemical potentials' range or fixes them.", "Of that relaxation, 0.03 eV is the correction for the cell's size, mostly for the ions' polarisation beyond it. The motion and its forces are only those within the cell. By the forces that set off that motion, the phonons' mean energy is 23 meV, and so the Huang–Rhys factor is 6.3. That makes the band 0.14 eV wide at half its height in the cold, and 0.21 eV at 300 K. The two states' parabolas cross 2.5 eV up, which is the classical barrier to capture without light. Any error in HSE06's gap passes into these energies. Stiff modes rule the phonons' mean energy, so the Huang–Rhys factor is a lower bound. In our tests of an earlier version of this method in GaN, emission peaks were 0.15 to 0.9 eV too low, or 4 to 26% of its gap.", "These further numbers aren't settled. At a charge of 0 the search for a trapped electron found one that is bound by 0.28 eV, but only 22% of it lies on its leading atom. The distortion that traps the electron costs 0.19 eV, so that its light would peak at 1.20 eV.", "The chemical potentials rest on energies at 0 K in r²SCAN, by our DFT code, of the elements, the host and any competing phases, each relaxed within its symmetry and searched for lower magnetic states in small cells. Those phases were picked from lists of known and predicted crystals by earlier calculations and learned potentials' estimates, so one may have been missed. Unmeasured cells that seem to be only the host with a little of the guest weren't counted.", "The potentials depend on a compound of which our lists have no measured structure. If it isn't really so stable, the defect would usually cost less."], "on HSE06": ["Our DFT code then relaxed the perfect cell and three of the defect's structures in HSE06, on the same lattice. The perfect cell's atoms hardly moved. The valence-band top and the gap of 1.67 eV are HSE06's by our DFT code for the crystal's own cell, whose atoms were relaxed likewise, but on a k-mesh and with its symmetry kept. That hardly changed the gap.", "At each structure's end our DFT code searched for a lower electronic state, with the net spin free. The atoms were held in that search, so it can miss a state that is lower only once they have moved. For the states that count it found none more than 0.03 eV lower.", "With r²SCAN, VASP also relaxed the states that are stable or nearly so in a larger supercell, of 96 atoms whose images lie 13.9 Å apart, and corrected them likewise. That changed their energies by 0.00 eV at +1, −0.01 eV at 0 and +0.02 eV at −1. In that cell they and the perfect crystal were last relaxed with four k-points in place of one, which by itself changed their energies by up to 0.04 eV. HSE06 wasn't run in that cell, and its energies at those charges are given the same changes. Any other charge takes the change of the nearest one that was repeated.", "As the Fermi level rises through the gap, the defect's charge goes from +1 to 0. (+1/0) lies 1.46 eV above the valence-band top and 0.21 eV below the conduction-band bottom. No negative state was found to be stable in the gap (though the crossing (0/−1) lies only 0.05 eV inside the conduction band).", "At a charge of +1, it has 4 As at 2.64 Å, where Al had 4 As at 2.45 Å. At a charge of 0, with one unpaired electron and 66% of the atoms' spin on four As and one Pb, it has 4 As at 2.73 Å, where Al had 4 As at 2.45 Å.", "At a charge of −1 it can rearrange, but the best such structure that was found misses being stable by 0.05 eV where it comes nearest: it has 4 As at 2.77 to 3.04 Å, where Al had 4 As at 2.45 Å, and lies 0.5 Å off the site, and one As atom has moved 1.1 Å away from the defect's site.", "The defect's own relaxation in HSE06 gained 0.00 eV at +1, 0.00 eV at 0 and 0.01 eV at −1.", "At a charge of 0 the defect can capture a hole from the valence-band top, which frees 1.46 eV. The atoms then move, by 1.9 amu^½ Å in mass-weighted distance, and give 0.18 eV to phonons, so the emission peaks at 1.28 eV. Of that relaxation, 0.03 eV is the correction for the cell's size, mostly for the ions' polarisation beyond it. The motion and its forces are only those within the cell. By the forces that set off that motion, the phonons' mean energy is 24 meV, and so the Huang–Rhys factor is 7.8. That makes the band 0.16 eV wide at half its height in the cold, and 0.24 eV at 300 K. The two states' parabolas cross 2.2 eV up, which is the classical barrier to capture without light. Any error in HSE06's gap passes into these energies. Stiff modes rule the phonons' mean energy, so the Huang–Rhys factor is a lower bound. This hybrid's light, as it's calculated here, wasn't checked against measurement."], "on DD-RSH-CAM": ["Our DFT code then relaxed the perfect cell and three of the defect's structures in DD-RSH-CAM, on the same lattice. The perfect cell's atoms moved by up to 0.01 Å, which gained 0.01 eV, and the defect's structures were given the same moves beforehand. The valence-band top and the gap of 1.89 eV are DD-RSH-CAM's by our DFT code for the crystal's own cell, whose atoms were relaxed likewise, but on a k-mesh and with its symmetry kept. That widened the gap by 0.01 eV. DD-RSH-CAM's share of exact exchange falls from 100% at short range to 9% at long range, which is the inverse of the crystal's electronic permittivity, and is half way between at 0.4 Å.", "At each structure's end our DFT code searched for a lower electronic state, with the net spin free. The atoms were held in that search, so it can miss a state that is lower only once they have moved. For the states that count it found none more than 0.03 eV lower.", "With r²SCAN, VASP also relaxed the states that are stable or nearly so in a larger supercell, of 96 atoms whose images lie 13.9 Å apart, and corrected them likewise. That changed their energies by 0.00 eV at +1, −0.01 eV at 0 and +0.02 eV at −1. In that cell they and the perfect crystal were last relaxed with four k-points in place of one, which by itself changed their energies by up to 0.04 eV. DD-RSH-CAM wasn't run in that cell, and its energies at those charges are given the same changes. Any other charge takes the change of the nearest one that was repeated.", "As the Fermi level rises through the gap, the defect's charge goes from +1 to 0, then −1. (+1/0) lies 1.52 eV above the valence-band top and 0.37 eV below the conduction-band bottom. (0/−1) lies 1.75 eV above the valence-band top and 0.14 eV below the conduction-band bottom.", "That puts (+1/0) 0.32 eV below HSE06's conduction-band bottom.", "At a charge of +1, it has 4 As at 2.66 Å, where Al had 4 As at 2.45 Å. At a charge of 0, with one unpaired electron and 64% of the atoms' spin on four As and one Pb, it has 4 As at 2.73 Å, where Al had 4 As at 2.45 Å. At a charge of −1, it has 4 As at 2.78 to 3.03 Å, where Al had 4 As at 2.45 Å, and lies 0.5 Å off the site, and one As atom has moved 1.1 Å away from the defect's site.", "The defect's own relaxation in DD-RSH-CAM gained 0.00 eV at +1, 0.00 eV at 0 and 0.01 eV at −1.", "At a charge of 0 the defect can capture a hole from the valence-band top, which frees 1.52 eV. The atoms then move, by 1.7 amu^½ Å in mass-weighted distance, and give 0.17 eV to phonons, so the emission peaks at 1.36 eV. Of that relaxation, 0.03 eV is the correction for the cell's size, mostly for the ions' polarisation beyond it. The motion and its forces are only those within the cell. By the forces that set off that motion, the phonons' mean energy is 24 meV, and so the Huang–Rhys factor is 6.9. That makes the band 0.15 eV wide at half its height in the cold, and 0.23 eV at 300 K. The two states' parabolas cross 2.7 eV up, which is the classical barrier to capture without light. Any error in DD-RSH-CAM's gap passes into these energies. Stiff modes rule the phonons' mean energy, so the Huang–Rhys factor is a lower bound. This hybrid's light, as it's calculated here, wasn't checked against measurement.", "The charge 0 is stable by only 0.11 eV, which is within this method's error, so it may not be stable at all."]}, "run_times": ["HSE06 single point, with a search for lower states, in our DFT code, 2 runs (48 atoms): 65 to 113 s each on 8 vCPUs (AMD EPYC).", "HSE06 relaxation, with a search for lower states, in our DFT code, 4 runs (48 atoms): 70 to 337 s each on 8 vCPUs (AMD EPYC, Intel Xeon).", "HSE06 band edges of the host in our DFT code (8 atoms): 5 s on 16 vCPUs (AMD EPYC).", "HSE06 relaxation of the host's own cell in our DFT code (8 atoms): 14 s on 8 vCPUs (AMD EPYC).", "HSE06 band edges of the host in our DFT code (8 atoms): 12 s on 8 vCPUs (AMD EPYC).", "DD-RSH-CAM single point, with a search for lower states, in our DFT code, 2 runs (48 atoms): 57 to 141 s each on 8 vCPUs (AMD EPYC).", "DD-RSH-CAM relaxation, with a search for lower states, in our DFT code, 4 runs (48 atoms): 105 to 388 s each on 8 vCPUs (AMD EPYC, Intel Xeon).", "DD-RSH-CAM band edges of the host in our DFT code (8 atoms): 8 s on 16 vCPUs (AMD EPYC).", "DD-RSH-CAM relaxation of the host's own cell in our DFT code (8 atoms): 29 s on 8 vCPUs (Intel Xeon).", "DD-RSH-CAM band edges of the host in our DFT code (8 atoms): 76 s on 8 vCPUs (Intel Xeon).", "HSE06 single point of a reference in our DFT code, 2 runs (1 atoms): 11 to 15 s each on 8 vCPUs (AMD EPYC).", "r²SCAN single point, with a search for lower states, in our DFT code, 3 runs (48 atoms): 27 to 86 s each on 8 vCPUs (AMD EPYC).", "r²SCAN single point of a reference in our DFT code, 2 runs (1 atoms): 2 to 4 s each on 8 vCPUs (AMD EPYC, Intel Xeon).", "G₀W₀ of the host in our DFT code (8 atoms): 9 s on 16 vCPUs (AMD EPYC).", "G₀W₀ of a doped supercell in our DFT code (48 atoms): 41 s on 16 vCPUs (AMD EPYC)."]}